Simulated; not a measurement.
{"formula": "Li2InSbI6", "space_group": "R-3", "property": "Bader charges", "method": {"name": "r²SCAN+rVV10, with Bader's analysis of the density", "program": "our DFT code", "known_error": "In our tests on over 100 crystals, our DFT code's and VASP's mean charges of an element differed by 0.01 e in the median, and by about 0.3 e at most, in perchlorates, where our DFT code's match a calculation with all the electrons."}, "notes": ["A Bader charge is not an oxidation state: in a salt it's usually smaller, and in an alloy it also counts how the atoms share the space.", "Our own script averages the atoms' charges, and gives any maximum of the density on a bond between two like atoms of a non-metal or metalloid to those atoms.", "The values leave out spin–orbit coupling.", "The remaining notes are on the crystal's structure and ground state.", "The gap of a halide in r²SCAN+rVV10 is typically 25 to 35% too narrow, by our tests.", "With spin–orbit coupling a gap in r²SCAN+rVV10 is usually too narrow, so it needn't be nearer the real one than the gap without."], "values": {"mean_charges_e": {"Li": 0.91, "In": 0.67, "Sb": 1.05, "I": -0.59}, "mean_basin_volumes_Å3": {"Li": 4.3, "In": 31.2, "Sb": 23.0, "I": 50.5}}, "structure": {"cell": {"a": 7.441, "c": 23.564}, "sites": [["Li", "6c", 0, 0, 0.1673], ["In", "3a", 0, 0, 0], ["Sb", "3b", 0, 0, 0.5], ["I", "18f", -0.0043, 0.3238, 0.7602]], "relaxed_in": "r²SCAN+rVV10", "starting_structure": "a calculated one from the Alexandria database"}, "ground_state": {"method": "r²SCAN+rVV10", "program": "our DFT code", "energy_above_hull_meV_per_atom": 72, "magnetic_order": "none"}, "notes_on_the_results": {"notes": ["The basins leave out 3% of the cell, where the density is under 0.001 electrons per bohr³."]}, "run_times": {"this_property": ["Our DFT code, r²SCAN+rVV10 single point with Bader charges (10 atoms, 100 k-points): 16 s on 4 vCPUs (AMD EPYC)."]}}